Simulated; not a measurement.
{"formula": "Li2HPO3·H2O", "space_group": "P2_1/c", "property": "electric field gradients and quadrupole couplings", "method": {"name": "r²SCAN+rVV10", "program": "dft", "known_error": "In our tests on 74 crystals, 83 quadrupole couplings of various elements lay typically 10% from the measured ones, and within 25% four times in five, though small ones can be far off."}, "notes": ["The gradients are for atoms at rest. Vzz is the tensor's principal value of largest size. A coupling is the size of eQVzz/h, for the isotope's tabulated quadrupole moment Q (Stone, IAEA, INDC(NDS)-0833, 2021). A site's number counts its element's sites in the structure's order.", "Our tests had no ²H. Where water or a CH₃, NH₃ or NH₄ group turns, a measured coupling is an average, and can be far smaller.", "The remaining notes are on the crystal's structure and ground state.", "The gap in r²SCAN+rVV10 is typically 20 to 30% too narrow, by our tests."], "caution": "Some of these results are doubtful; see the notes after them.", "values": {"sites": {"Li1": {"Vzz_1e21_V_per_m2": -0.049, "asymmetry": 0.88, "Vzz_axis": "at 30° to its shortest bond (to O)", "isotope": "7Li", "quadrupole_coupling_size_MHz": 0.047, "highest_NQR_line_MHz": 0.027}, "Li2": {"Vzz_1e21_V_per_m2": 0.072, "asymmetry": 0.48, "Vzz_axis": "at 69° to its shortest bond (to O)", "isotope": "7Li", "quadrupole_coupling_size_MHz": 0.07, "highest_NQR_line_MHz": 0.036}, "Li3": {"Vzz_1e21_V_per_m2": 0.09, "asymmetry": 0.95, "Vzz_axis": "at 82° to its shortest bond (to O)", "isotope": "7Li", "quadrupole_coupling_size_MHz": 0.088, "highest_NQR_line_MHz": 0.05}, "Li4": {"Vzz_1e21_V_per_m2": 0.075, "asymmetry": 0.82, "Vzz_axis": "towards a neighbouring O", "isotope": "7Li", "quadrupole_coupling_size_MHz": 0.073, "highest_NQR_line_MHz": 0.04}, "H1": {"Vzz_1e21_V_per_m2": 3.63, "asymmetry": 0.12, "isotope": "2H", "quadrupole_coupling_size_MHz": 0.251, "highest_NQR_line_MHz": 0.196}, "H2": {"Vzz_1e21_V_per_m2": 1.67, "asymmetry": 0.01, "isotope": "2H", "quadrupole_coupling_size_MHz": 0.116, "highest_NQR_line_MHz": 0.087}, "H3": {"Vzz_1e21_V_per_m2": 3.76, "asymmetry": 0.09, "isotope": "2H", "quadrupole_coupling_size_MHz": 0.26, "highest_NQR_line_MHz": 0.201}, "H4": {"Vzz_1e21_V_per_m2": 1.69, "asymmetry": 0.01, "isotope": "2H", "quadrupole_coupling_size_MHz": 0.117, "highest_NQR_line_MHz": 0.088}, "H5": {"Vzz_1e21_V_per_m2": 3.49, "asymmetry": 0.1, "isotope": "2H", "quadrupole_coupling_size_MHz": 0.241, "highest_NQR_line_MHz": 0.187}, "H6": {"Vzz_1e21_V_per_m2": 3.69, "asymmetry": 0.12, "isotope": "2H", "quadrupole_coupling_size_MHz": 0.255, "highest_NQR_line_MHz": 0.199}, "P1": {"Vzz_1e21_V_per_m2": -1.26, "asymmetry": 0.62}, "P2": {"Vzz_1e21_V_per_m2": 0.83, "asymmetry": 0.91}, "O1": {"Vzz_1e21_V_per_m2": 7.74, "asymmetry": 0.19, "isotope": "17O", "quadrupole_coupling_size_MHz": 4.79, "highest_NQR_line_MHz": 1.43}, "O2": {"Vzz_1e21_V_per_m2": 7.61, "asymmetry": 0.08, "isotope": "17O", "quadrupole_coupling_size_MHz": 4.71, "highest_NQR_line_MHz": 1.41}, "O3": {"Vzz_1e21_V_per_m2": 7.72, "asymmetry": 0.16, "isotope": "17O", "quadrupole_coupling_size_MHz": 4.78, "highest_NQR_line_MHz": 1.43}, "O4": {"Vzz_1e21_V_per_m2": -13.9, "asymmetry": 0.86, "isotope": "17O", "quadrupole_coupling_size_MHz": 8.61, "highest_NQR_line_MHz": 2.33}, "O5": {"Vzz_1e21_V_per_m2": -12.8, "asymmetry": 0.89, "isotope": "17O", "quadrupole_coupling_size_MHz": 7.91, "highest_NQR_line_MHz": 2.13}, "O6": {"Vzz_1e21_V_per_m2": 7.89, "asymmetry": 0.14, "isotope": "17O", "quadrupole_coupling_size_MHz": 4.88, "highest_NQR_line_MHz": 1.46}, "O7": {"Vzz_1e21_V_per_m2": 7.88, "asymmetry": 0.14, "isotope": "17O", "quadrupole_coupling_size_MHz": 4.88, "highest_NQR_line_MHz": 1.46}, "O8": {"Vzz_1e21_V_per_m2": 7.54, "asymmetry": 0.17, "isotope": "17O", "quadrupole_coupling_size_MHz": 4.67, "highest_NQR_line_MHz": 1.39}}}, "structure": {"cell": {"a": 4.985, "b": 8.975, "c": 16.646, "beta": 93.41}, "sites": [["Li", "4e", 0.1771, 0.1478, 0.0468], ["Li", "4e", 0.1887, 0.6796, 0.6114], ["Li", "4e", 0.3047, 0.6686, 0.9461], ["Li", "4e", 0.3069, 0.1569, 0.4399], ["H", "4e", 0.0755, 0.7358, 0.2511], ["H", "4e", 0.2271, 0.0111, 0.8078], ["H", "4e", 0.2271, 0.0632, 0.288], ["H", "4e", 0.3062, 0.0225, 0.6818], ["H", "4e", 0.2884, 0.0802, 0.1984], ["H", "4e", 0.3886, 0.7341, 0.2426], ["P", "4e", 0.2002, 0.0113, 0.602], ["P", "4e", 0.3023, 0.0019, 0.8905], ["O", "4e", 0.1054, 0.5066, 0.8952], ["O", "4e", 0.18, 0.6394, 0.4222], ["O", "4e", 0.185, 0.1425, 0.9276], ["O", "4e", 0.2238, 0.7112, 0.7281], ["O", "4e", 0.2623, 0.1378, 0.2473], ["O", "4e", 0.3021, 0.1481, 0.5581], ["O", "4e", 0.3106, 0.6331, 0.0671], ["O", "4e", 0.3907, 0.0002, 0.1028]], "relaxed_in": "r²SCAN+rVV10", "starting_structure": "a calculated one from the Materials Project"}, "ground_state": {"method": "r²SCAN+rVV10", "program": "dft", "energy_above_hull_meV_per_atom": 18, "magnetic_order": "none"}, "notes_on_the_results": {"notes": ["Where the asymmetry is near 1, Vzz's sign and axis say little."]}, "run_times": {"this_property": ["r²SCAN+rVV10 single point with electric field gradients (80 atoms, 60 k-points): 34 s on 16 vCPUs (AMD EPYC)."]}}